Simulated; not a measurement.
{"series": "Exchange of hydroxide, oxide or water for H₂O₂, to give M(IV) with 2 × peroxide, at a net charge of 0", "what_changes": "the element M", "about": "These values are gathered from the members' own records, and the series may have further members that aren't given here. A pair of members is compared in the methods that have both. The methods disagree on it if two put it in opposite orders, each by more than any stated margin, and it's otherwise too close to tell if one is within that margin. Signs are counted likewise. A percentage is null where the mean size is within the margin. Agreement between methods doesn't show that they're right.", "quantities": [{"quantity": "log₁₀ K of exchange, with 12 outer waters", "methods_and_checks": ["Single points in def2-TZVPD and SMD water, with any CCSD(T) in a local approximation (DLPNO) and near its basis limit, on B3LYP-D4's structures and vibrations of the lowest forms that a learned potential proposed, at 25 °C. Any CCSD(T) has ωB97M-V's outer waters. All methods share their arrangements, which scatter by about 6 kJ/mol a solute, so small differences between members may be chance. We found too few measured constants of this sort to check it. As a rough guide, this is the check of our binding constants. Against 553 binding constants that were measured, or follow from measured constants, ωB97M-V's values with 12 outer waters were 2.5 powers of ten off on average (50% of their mean size), with a mean error of +1.8."], "members": [{"member": "Ge", "note": "[Ge(HO₂)(OH)₃(H₂O)] + H₂O₂ ⇌ [Ge(HO₂)₂(OH)₂(H₂O)] + H₂O.", "ωB97M-V": -2.6, "PBE0-D3(BJ)": -3.2, "r²SCAN-D4": -3.2, "CCSD(T)": -2.9}, {"member": "Zr", "note": "[Zr(O₂)(OH)₂(H₂O)₂] + H₂O₂ ⇌ [Zr(O₂)₂(H₂O)₄].", "ωB97M-V": 12.0, "PBE0-D3(BJ)": 9.6, "r²SCAN-D4": 11.9, "CCSD(T)": 14.1}, {"member": "Ru", "note": "[Ru(HO₂)(OH)₃(H₂O)₂] + H₂O₂ ⇌ [Ru(HO₂)₂(OH)₂(H₂O)₂] + H₂O.", "ωB97M-V": 5.8, "PBE0-D3(BJ)": 6.6, "r²SCAN-D4": 7.9}, {"member": "Sn", "note": "[Sn(HO₂)(OH)₃(H₂O)₂] + H₂O₂ ⇌ [Sn(HO₂)₂(OH)₂(H₂O)₂] + H₂O.", "ωB97M-V": -1.8, "PBE0-D3(BJ)": -1.2, "r²SCAN-D4": -1.8, "CCSD(T)": -1.9}, {"member": "Te", "note": "[Te(HO₂)(OH)₃(H₂O)] + H₂O₂ ⇌ [Te(HO₂)₂(OH)₂(H₂O)] + H₂O.", "ωB97M-V": -0.2, "PBE0-D3(BJ)": 1.7, "r²SCAN-D4": 1.7}, {"member": "Hf", "note": "[Hf(HO₂)(OH)₃(H₂O)₂] + H₂O₂ ⇌ [Hf(HO₂)₂(OH)₂(H₂O)₂] + H₂O.", "ωB97M-V": -0.1, "PBE0-D3(BJ)": 0.3, "r²SCAN-D4": 0.1, "CCSD(T)": 0.0}], "agreement": {"margin": 0.5, "all methods": {"on_each_member's_sign": {"agree": 4, "disagree": 0, "too_close_to_tell": 2}, "on_each_pair's_order": {"agree": 14, "disagree": 0, "too_close_to_tell": 1}}, "PBE0-D3(BJ) against ωB97M-V": {"on_each_member's_sign": {"agree": 4, "disagree": 0, "too_close_to_tell": 2}, "on_each_pair's_order": {"agree": 14, "disagree": 0, "too_close_to_tell": 1}, "mean_difference": 0.117, "mean_absolute_difference_as_percent_of_the_mean_size": 29.8, "mean_absolute_difference_in_changes_between_members_as_percent_of_their_mean_size": 27.0}, "r²SCAN-D4 against ωB97M-V": {"on_each_member's_sign": {"agree": 4, "disagree": 0, "too_close_to_tell": 2}, "on_each_pair's_order": {"agree": 14, "disagree": 0, "too_close_to_tell": 1}, "mean_difference": 0.583, "mean_absolute_difference_as_percent_of_the_mean_size": 21.8, "mean_absolute_difference_in_changes_between_members_as_percent_of_their_mean_size": 20.5}, "CCSD(T) against ωB97M-V": {"on_each_member's_sign": {"agree": 3, "disagree": 0, "too_close_to_tell": 1}, "on_each_pair's_order": {"agree": 6, "disagree": 0}, "mean_difference": 0.45, "mean_absolute_difference_as_percent_of_the_mean_size": 15.8, "mean_absolute_difference_in_changes_between_members_as_percent_of_their_mean_size": 16.3}}}, {"quantity": "log₁₀ K of exchange, with no outer waters", "methods_and_checks": ["Single points in def2-TZVPD and SMD water, with any CCSD(T) in a local approximation (DLPNO) and near its basis limit, on B3LYP-D4's structures and vibrations of the lowest forms that a learned potential proposed, at 25 °C. Each species' form was chosen by ωB97M-V, allowing for outer waters, and so needn't be its lowest without them, or in another method. We found too few measured constants of this sort to check it. As a rough guide, this is the check of our binding constants. Against 553 binding constants that were measured, or follow from measured constants, ωB97M-V's values with no outer waters were 9.3 powers of ten off on average (185% of their mean size), with a mean error of +9.3."], "members": [{"member": "Ge", "note": "[Ge(HO₂)(OH)₃(H₂O)] + H₂O₂ ⇌ [Ge(HO₂)₂(OH)₂(H₂O)] + H₂O.", "ωB97M-V": -3.3, "PBE0-D3(BJ)": -2.8, "r²SCAN-D4": -1.9, "LC-ωPBE-D3(BJ)": -3.5, "CCSD(T)": -3.5}, {"member": "Zr", "note": "[Zr(O₂)(OH)₂(H₂O)₂] + H₂O₂ ⇌ [Zr(O₂)₂(H₂O)₄].", "ωB97M-V": 1.4, "PBE0-D3(BJ)": -0.3, "r²SCAN-D4": 2.4, "LC-ωPBE-D3(BJ)": -0.1, "CCSD(T)": 3.5}, {"member": "Ru", "note": "[Ru(HO₂)(OH)₃(H₂O)₂] + H₂O₂ ⇌ [Ru(HO₂)₂(OH)₂(H₂O)₂] + H₂O.", "ωB97M-V": 2.9, "PBE0-D3(BJ)": 3.6, "r²SCAN-D4": 5.5, "LC-ωPBE-D3(BJ)": 2.6}, {"member": "Sn", "note": "[Sn(HO₂)(OH)₃(H₂O)₂] + H₂O₂ ⇌ [Sn(HO₂)₂(OH)₂(H₂O)₂] + H₂O.", "ωB97M-V": -1.9, "PBE0-D3(BJ)": -1.7, "r²SCAN-D4": -1.0, "LC-ωPBE-D3(BJ)": -2.2, "CCSD(T)": -1.9}, {"member": "Te", "note": "[Te(HO₂)(OH)₃] + H₂O₂ ⇌ [Te(HO₂)₂(OH)₂(H₂O)].", "ωB97M-V": -2.1, "PBE0-D3(BJ)": -1.7, "r²SCAN-D4": -0.5, "LC-ωPBE-D3(BJ)": -2.9, "CCSD(T)": -2.6}, {"member": "Hf", "note": "[Hf(HO₂)(OH)₃(H₂O)₂] + H₂O₂ ⇌ [Hf(HO₂)₂(OH)₂(H₂O)₂] + H₂O.", "ωB97M-V": -1.0, "PBE0-D3(BJ)": -0.5, "r²SCAN-D4": 0.1, "LC-ωPBE-D3(BJ)": -1.0, "CCSD(T)": -0.9}], "agreement": {"margin": 0.5, "all methods": {"on_each_member's_sign": {"agree": 3, "disagree": 0, "too_close_to_tell": 3}, "on_each_pair's_order": {"agree": 13, "disagree": 0, "too_close_to_tell": 2}}, "PBE0-D3(BJ) against ωB97M-V": {"on_each_member's_sign": {"agree": 4, "disagree": 0, "too_close_to_tell": 2}, "on_each_pair's_order": {"agree": 13, "disagree": 0, "too_close_to_tell": 2}, "mean_difference": 0.1, "mean_absolute_difference_as_percent_of_the_mean_size": 31.7, "mean_absolute_difference_in_changes_between_members_as_percent_of_their_mean_size": 30.7}, "r²SCAN-D4 against ωB97M-V": {"on_each_member's_sign": {"agree": 4, "disagree": 0, "too_close_to_tell": 2}, "on_each_pair's_order": {"agree": 14, "disagree": 0, "too_close_to_tell": 1}, "mean_difference": 1.43, "mean_absolute_difference_as_percent_of_the_mean_size": 68.3, "mean_absolute_difference_in_changes_between_members_as_percent_of_their_mean_size": 25.0}, "LC-ωPBE-D3(BJ) against ωB97M-V": {"on_each_member's_sign": {"agree": 5, "disagree": 0, "too_close_to_tell": 1}, "on_each_pair's_order": {"agree": 14, "disagree": 0, "too_close_to_tell": 1}, "mean_difference": -0.517, "mean_absolute_difference_as_percent_of_the_mean_size": 24.6, "mean_absolute_difference_in_changes_between_members_as_percent_of_their_mean_size": 21.9}, "CCSD(T) against ωB97M-V": {"on_each_member's_sign": {"agree": 5, "disagree": 0}, "on_each_pair's_order": {"agree": 9, "disagree": 0, "too_close_to_tell": 1}, "mean_difference": 0.3, "mean_absolute_difference_as_percent_of_the_mean_size": 29.9, "mean_absolute_difference_in_changes_between_members_as_percent_of_their_mean_size": 52.4}}}, {"quantity": "the product's shortest bond from the centre to that ligand, in Å", "methods_and_checks": ["B3LYP-D4 in C-PCM water, with no outer waters. Each species' form was chosen by ωB97M-V, allowing for outer waters, and so needn't be its lowest without them, or in another method."], "members": [{"member": "Ge", "note": "In [Ge(HO₂)₂(OH)₂(H₂O)].", "B3LYP-D4": 1.849}, {"member": "Zr", "note": "In [Zr(O₂)₂(H₂O)₄].", "B3LYP-D4": 2.053}, {"member": "Ru", "note": "In [Ru(HO₂)₂(OH)₂(H₂O)₂].", "B3LYP-D4": 1.925}, {"member": "Sn", "note": "In [Sn(HO₂)₂(OH)₂(H₂O)₂].", "B3LYP-D4": 2.088}, {"member": "Te", "note": "In [Te(HO₂)₂(OH)₂(H₂O)].", "B3LYP-D4": 2.125}, {"member": "Hf", "note": "In [Hf(HO₂)₂(OH)₂(H₂O)₂].", "B3LYP-D4": 2.097}]}]}